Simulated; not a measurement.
{"formula": "CsErMnBr6", "space_group": "P312", "property": "refractive index and optical absorption", "method": {"name": "r²SCAN+U+rVV10 by independent particles, moved to HSE06's gap, without excitons, local fields, phonons or spin–orbit coupling", "program": "our DFT code", "known_error": "We have no test on magnets or with 4f electrons held in the core, and in our tests on 54 other crystals with direct gaps over 1.2 eV, it missed the refractive index measured below the gap by 3% on average."}, "notes": ["In a magnet one shift for all transitions is crude, and those within an ion's own shell, which colour many such crystals, are missing. The 4f electrons of Er are held in the core, so every transition from or to them is missing, and the real crystal can absorb light below these onsets.", "The onsets share the error of HSE06's gap. We have no test on such salts of divalent manganese, and in our tests on ten ionic halides without moments, to which it gave 4 to 6 eV, HSE06 was 1.1 to 2.6 eV narrower than the measured band gap.", "The remaining notes are on the crystal's structure and ground state.", "Er is calculated as trivalent, with its 4f electrons held in the core, so their moment and levels are left out. Its PAW file is pslibrary's, regenerated with an added f projector that was set by agreement with VASP.", "In our tests on five chlorides and bromides, the gap in r²SCAN with a U was up to 1.5 eV too narrow.", "r²SCAN+U+rVV10 can choose the wrong magnetic order, or give one to a crystal that really has none."], "caution": "The crystal's structure or ground state is in some doubt; see the notes after the results.", "values": {"refractive_index_at_long_wavelengths": 1.74, "electronic_permittivity": 3.03, "refractive_index_at_589_nm": 1.77, "refractive_index_at_589_nm_by_polarisation": {"across c": 1.78, "along c": 1.77}, "birefringence_at_long_wavelengths": 0.009, "birefringence_at_589_nm": 0.011, "abbe_number": 31, "onset_of_direct_absorption_at_1_per_μm_eV": 5.11, "onset_above_band_gap_eV": 0.2, "onset_of_direct_absorption_at_10_per_μm_eV": 5.69, "direct_absorption_at_589_nm_per_μm": 0, "efficiency_of_an_ideal_solar_cell_0.5_μm_thick_by_direct_absorption_percent": 0.0}, "structure": {"cell": {"a": 7.011, "c": 8.083}, "sites": [["Cs", "1a", 0, 0, 0], ["Er", "1d", "1/3", "2/3", 0.5], ["Mn", "1f", "2/3", "1/3", 0.5], ["Br", "6l", 0.3707, 0.0071, 0.3048]], "relaxed_in": "r²SCAN+U+rVV10 (U = 1.7 eV on Mn)", "starting_structure": "a calculated one from the Alexandria database"}, "ground_state": {"method": "r²SCAN+U+rVV10", "program": "our DFT code", "energy_above_hull_meV_per_atom": 39, "magnetic_order_without_4f_moments": "ferromagnetic", "kind_of_order_is_decided_in_this_method": false}, "notes_on_the_results": {"notes": ["Every transition is moved up by 0.72 eV, which makes the least direct gap 4.93 eV, as in HSE06. That is also its band gap, to within 0.02 eV.", "The transition across r²SCAN+U+rVV10's least direct gap, at Γ, is weak: its Kane energy 2|p|²/m is 0.39 eV, as a mean over polarisations (0.58 across c and 0.00 along c). That is summed over the 2 transitions within about 0.03 eV of the lowest. The first transition at that point whose mean Kane energy is 1 eV or more lies 0.65 eV higher.", "Some polarisation reaches 1 per μm at 5.07 eV, and at 5.58 eV all of them do, a spread of 0.51 eV. By axis, it is first reached at 5.07 eV across c and 5.54 eV along c. In between, the strongest absorption falls back to 0.10 per μm, at 5.50 eV.", "Up to 12 eV, the mean ε₂, smoothed by 0.1 eV, has peaks of 3.9 at 6.4 eV and 4.3 at 8.5 eV.", "The remaining notes are on the crystal's structure and ground state.", "The magnetic order is undecided, since the lowest states are too close to rank with confidence. The spins lie 7.0 Å or more apart and hardly couple, so they would be paramagnetic at all but the lowest temperatures.", "The gap depends on the order: in r²SCAN+U+rVV10 and on the same k-points, another state, with opposed spins and no net moment, has a gap that is 0.12 eV wider."]}, "run_times": {"this_property": ["Our DFT code, HSE06 single point with band energies (9 atoms, 3×3×3 k-mesh, bands at 7 k-points, spin-polarised): 4.8 min on 16 vCPUs (Intel Xeon).", "Our DFT code, r²SCAN+U+rVV10 single point with independent-particle optics (9 atoms, 192 k-points, 110 bands, k·p interpolation between the k-points, spin-polarised): 2.2 min on 16 vCPUs (Intel Xeon).", "Our DFT code, r²SCAN+U+rVV10 single point with independent-particle optics (9 atoms, 192 k-points, 1 k-point for the optics, 37 empty bands, spin-polarised): 54 s on 16 vCPUs (Intel Xeon).", "Together these used 2.1 vCPU-hours."]}}